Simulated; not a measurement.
{"film": "amorphous In–Zn oxide (In:Zn = 5:1)", "defect": "an oxygen vacancy", "method": "Plane-wave PAW DFT in VASP 6.6.1, with the potentials In_d, Ga_d_GW, Zn, O and H, at 450 eV, in a periodic amorphous cell of about 72 metal atoms, made self-consistent at the one k-point (¼, ¼, ¼). Each run begins with a rough one in PBEsol, which in a charged cell gives a BRMIX warning, as it starts from neutral atoms. Every run is a single point at a structure that r²SCAN relaxed in our DFT code, in a cell that a learned potential had quenched. A defect's structure is a minimum from a search about one site. It needn't be the lowest there, nor its charge the stable one. The cell has one defect for about 100 O, and a uniform background cancels any charge. Its O are matched to the perfect film's by the least movement, which also names any vacant site, and a distance from the defect is from the nearest of that site and its H. r²SCAN and LAK are meta-GGAs, and HSE06 is a screened hybrid. A quadrupole coupling, as NMR sees it, is C_Q = eQV_zz/h, where V_zz is the largest principal value in size of the electric field gradient at the nucleus, with the atoms at rest and no spin. η is that tensor's asymmetry, from 0 to 1, and near 1 the sign of C_Q means little. Q is 2.85783 for ²H, −25.58 for ¹⁷O, 772 for ¹¹⁵In, 107 for ⁷¹Ga and 122 for ⁶⁷Zn, in mb (Pyykkö, Mol. Phys. 116, 1328, 2018), the last good to 8%. The cores are frozen, so their polarisation is left out. The atoms described are any H, any hydroxyl's O, the nearest metal to any H on metal and, where electrons are trapped, the nearby metal or pair of metals whose spheres gain most s electrons in r²SCAN. Beside an H, those must also match the metals that hold the electrons in our DFT code. If that leaves no O or no metal, the most changed one is added, which is that within 4 Å whose 1s level the defect moves most, up or down. In, Ga and Zn count as bonded to O within 2.65, 2.35 and 2.5 Å, and to H within 2.45, 2.2 and 2.25, and H to O within 1.3.", "film's_making": "The film is modelled by 7 cubic, periodic and stoichiometric cells of 174 atoms, with no surface and no hydrogen of their own. A learned potential cooled each from a melt, at 30 K/ps from 1,900 to 700 K, at no pressure. Most compositions were cooled more slowly, but those like this one then tend to crystallise. 1 more of this film's cells was dropped for beginning to crystallise. r²SCAN relaxed the cells to zero pressure, though a cube keeps a shear stress of about 1 GPa, and aged them: it put a vacancy (neutral, and +2) or a proton at each O, or a hydride beside each metal atom, relaxed, undid that and relaxed again, and kept any form that was over 0.04 eV lower with no O–O or metal–metal bond. A wider search can still find lower ones. A sputtered or ALD film isn't made so, and its structure may differ.", "known_errors": "Against PySCF's r²SCAN with all electrons in 11 small molecules, the gradients at In, Ga and Zn were on average 10 to 12% too small with the usual potentials, and 2 to 4% with semicore ones, which free the next s and p shells. With either they were about 4% too small at O, and 3% too large at H. In four cells of amorphous InGaZnO₄, semicore potentials raised In's by 10%, Ga's by 9% and Zn's by 4%. No value here is corrected for that. In five defects' cells with the usual potentials, a cutoff of 600 eV or four k-points moved an element's in r²SCAN by under 1% on average. No larger cell was tried, and no second code has repeated a film.", "lab_check": "Against seven measured couplings of Zn, Ga and O in crystalline oxides and hydroxides, r²SCAN's median miss was 20%, which misses our bar of 15%, LAK's 20% and HSE06's 18%. r²SCAN's were 20 to 26% too small at three Ga, 43% at the one Zn, and up to 17% too large at three O. With semicore potentials, which we tried afterwards, its median miss was 18%. We found none at In or H, or in a film.", "series": "Quadrupole couplings: oxygen vacancies in amorphous In–Zn oxide (In:Zn = 5:1)", "cell": {"name": "cell 5, site 113", "atoms_with_no_defect": "In60 Zn12 O102", "side_Å": 13.24, "film's_density_g/cm³": 6.63}, "charge": "+2", "metals_about_the_vacant_site_in_the_perfect_film": "In2Zn", "atoms_within_4_Å_of_the_defect_or_described_below,_by_their_numbers_in_this_cell,_xyz_in_Å": "the vacant site: 0.00 0.00 0.00; O 76: 0.18 1.86 -0.15; Zn 68: -1.46 1.26 1.17; In 37: 0.69 1.02 -1.99; In 23: 0.61 -2.29 0.63; O 148: 1.88 -0.94 1.54; O 88: -0.92 -2.49 -0.72; O 81: -2.68 -0.31 1.20; Zn 65: 2.98 -0.27 0.08; Zn 71: 1.05 0.12 2.88; O 102: -0.84 0.58 3.00; Zn 69: -2.70 -1.68 -0.17; O 80: 2.13 -2.19 -0.91; O 156: -1.42 1.62 -2.41; O 131: 0.54 -0.71 -3.11; O 168: 2.78 0.60 -1.70; O 96: -0.76 -2.46 2.39; O 109: -2.55 2.49 -0.09; In 50: 0.82 3.28 1.23; In 20: -1.09 -1.97 -2.86; O 140: -2.86 -1.01 -2.03; Zn 70: 2.42 -1.25 -2.62; O 130: 1.44 2.04 2.93; In 1: -1.13 3.48 -1.30", "about_this_form": ["A wider search in r²SCAN has since found a lower form at this site and charge.", "The perfect film here is a lower form of the cell, to which the search for this defect led."], "nuclei": [{"nucleus": "¹⁷O of atom 76", "is": "the most changed O within 4 Å", "neighbours_(and_how_many_O_each_metal_has)": "In at 2.08 Å (5 O), In at 2.09 Å (5 O), Zn at 2.18 Å (5 O), In at 2.38 Å (5 O)", "from_the_defect_Å": 1.88, "in_the_perfect_film": "In at 2.04 Å (5 O), In at 2.07 Å (6 O), In at 2.11 Å (5 O)", "moved_from_there_Å": 1.2, "in_the_perfect_film_in_r²SCAN": {"C_Q_MHz": -4.05, "η": 0.96}, "C_Q_MHz": {"r²SCAN": -3.46, "LAK": 3.25, "HSE06": -3.73}, "η": {"r²SCAN": 0.98, "LAK": 0.91, "HSE06": 0.9}}, {"nucleus": "¹¹⁵In of atom 37", "is": "the most changed metal within 4 Å", "neighbours": "O at 2.07, 2.09, 2.14, 2.15 and 2.24 Å; nearest metal Zn at 2.92 Å", "from_the_defect_Å": 2.34, "in_the_perfect_film": "O at 2.07, 2.10, 2.11, 2.24, 2.30 and 2.30 Å; nearest metal Zn at 2.91 Å", "moved_from_there_Å": 0.24, "in_the_perfect_film_in_r²SCAN": {"C_Q_MHz": -214, "η": 0.81}, "C_Q_MHz": {"r²SCAN": 218, "LAK": 215, "HSE06": 231}, "η": {"r²SCAN": 0.87, "LAK": 0.88, "HSE06": 0.86}}], "other_atoms_within_4_Å": {"columns": "the atom (and its neighbours), its distance from the defect in Å, C_Q in MHz in the perfect film in r²SCAN, the same here in r²SCAN, LAK and HSE06, and η here in r²SCAN", "rows": ["Zn 68 (5 O, was 4 O) 2.25 14.5 27.5 28.2 27.7 0.37", "In 23 (5 O, was 6 O) 2.45 -174 -256 -255 -270 0.92", "O 148 (In2Zn2) 2.61 -1.97 1.45 1.30 1.53 0.44", "O 88 (In3Zn) 2.75 1.94 2.58 2.38 2.73 0.86", "O 81 (In2Zn2) 2.95 -1.06 1.46 1.51 1.41 0.16", "Zn 65 (5 O) 3.00 -23.0 -17.5 -17.9 -18.2 0.50", "Zn 71 (4 O) 3.07 -22.1 -18.6 -18.9 -19.4 0.67", "O 102 (In2Zn2) 3.17 -1.21 -1.03 0.96 -1.16 0.99", "Zn 69 (4 O) 3.19 -15.0 14.0 14.4 14.4 0.85", "O 80 (In2Zn2) 3.19 2.43 3.04 2.80 3.27 0.32", "O 156 (In4) 3.23 -2.57 -2.42 -2.34 -2.52 0.77", "O 131 (In3Zn) 3.24 -2.05 2.55 2.41 2.70 0.50", "O 168 (In2Zn2) 3.31 -2.63 2.54 2.33 2.66 0.86", "O 96 (In3) 3.52 4.60 4.97 4.61 5.29 0.60", "O 109 (In3Zn) 3.57 -3.06 3.09 -2.98 3.25 0.96", "In 50 (5 O) 3.60 -174 207 204 218 0.98", "In 20 (5 O) 3.64 164 151 150 160 0.94", "O 140 (In3Zn) 3.65 1.21 1.27 -1.07 1.43 0.81", "Zn 70 (5 O) 3.78 -16.5 20.2 20.7 20.2 0.79", "O 130 (In3Zn) 3.85 1.99 2.11 1.97 2.28 0.14", "In 1 (5 O) 3.89 -238 270 267 286 0.40"]}, "run_times": ["r²SCAN ground state, with core levels and field gradients, in VASP, 2 runs (173 to 174 atoms): 522 to 750 s each on 16 vCPUs (AMD EPYC, Intel Xeon).", "LAK ground state, with core levels and field gradients, in VASP (173 atoms): 640 s on 16 vCPUs (Intel Xeon).", "HSE06 ground state, with core levels and field gradients, in VASP (173 atoms): 3,831 s on 16 vCPUs (Intel Xeon)."]}